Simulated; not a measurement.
{"formula": "Rb2GdF6", "space_group": "P-62m", "property": "band gap", "method": {"name": "HSE06, without phonons or spin–orbit coupling", "program": "dft", "known_error": "In our tests HSE06 and r²SCAN disagreed on which magnets are half-metals, as on Co₂MnSi and Co₂FeSi, and we have no test of one spin's gap against measurement."}, "notes": ["HSE06 exaggerates a metal's splitting of the spins, and can make a half-metal of one that really has no such gap, or no moments.", "The calculation keeps the crystal's symmetry, so it could miss a gap that needs orbitals or charges to order, or atoms to pair.", "The remaining notes are on the crystal's structure and ground state.", "Without a U, r²SCAN can turn an insulating oxide or halide with moments into a metal.", "r²SCAN can choose the wrong magnetic order in a metal."], "caution": "The crystal's structure or ground state is in some doubt; see the notes after the results.", "values": {"band_gap_eV": 0.0, "gap_of_one_spin_eV": 9.6}, "structure": {"cell": {"a": 6.893, "c": 3.67}, "sites": [["Rb", "2c", "1/3", "2/3", 0], ["Gd", "1b", 0, 0, 0.5], ["F", "3f", 0.2205, 0, 0], ["F", "3g", 0.6663, 0, 0.5]], "relaxed_in": "r²SCAN", "starting_structure": "a calculated one from the Alexandria database"}, "ground_state": {"method": "r²SCAN", "program": "dft", "energy_above_hull_meV_per_atom": 55, "band_gap_eV": 0.0, "magnetic_order": "ferromagnetic", "kind_of_order_is_decided_in_this_method": false}, "notes_on_the_results": {"notes": ["It is a half-metal in HSE06: the majority spin has a gap of 9.60 eV, with the Fermi level about 1.2 eV above the gap's lower edge.", "In r²SCAN it is a half-metal too.", "The remaining notes are on the crystal's structure and ground state.", "Another structure of this formula, one built by analogy with a form of Rb₂TbF₆, in space group C2/c, lies 12 meV per atom below the crystal.", "The magnetic order is undecided, since the lowest states are too close to rank with confidence."]}, "run_times": {"this_property": ["HSE06 single point with band energies, 2 runs (9 atoms, 128 k-points, bands at 8 k-points, spin-polarised): 98 s to 2.2 min each on 16 vCPUs (Intel Xeon).", "PBEsol+U single point, 2 runs (9 atoms, 36 k-points, spin-polarised): 7 to 9 s each on 4 vCPUs (Intel Xeon).", "PBEsol+U search for the lowest filling of the orbitals (9 atoms, 36 k-points, spin-polarised, light settings): 7 s on 4 vCPUs (Intel Xeon).", "Together these used 62 vCPU-minutes."]}}